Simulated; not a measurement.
{"formula": "Nb3Pt", "space_group": "Pm-3n", "property": "pair of antisites", "of": {"defect": "Nb and Pt on each other's sites", "charge": 0}, "method": {"name": "r²SCAN supercell, relaxed in a fixed cell", "program": "dft", "known_error": "It wasn't checked against measurement; in seven tests a larger cell changed it by up to 0.34 eV, and may change it by more where the two atoms aren't neighbours or leave their sites."}, "notes": ["Two nearby atoms of unlike elements, from among Nb and Pt, were exchanged in a supercell of 64 atoms that repeats every 10.3 Å, and all atoms were relaxed in the fixed cell.", "The values leave out spin–orbit coupling."], "structure": {"cell": {"a": 5.171}, "sites": [["Nb", "6c", 0.25, 0, 0.5], ["Pt", "2a", 0, 0, 0]], "relaxed_in": "r²SCAN", "starting_structure": "a measured one from the Crystallography Open Database"}, "values": {"energy_to_exchange_two_nearby_atoms_eV": 0.65}, "ground_state": {"method": "r²SCAN", "program": "dft", "energy_above_hull_meV_per_atom": 0, "magnetic_order": "none"}, "notes_on_the_results": {"notes": ["The pair is Nb–Pt (2.89 Å), whose exchange takes 0.65 eV.", "The mean distance to the atoms that were nearest to each site goes from 2.79 to 2.84 Å with Pt on Nb's site and from 2.89 to 2.89 Å with Nb on Pt's site.", "A learned potential (PET-OMat) gave DFT its first guess, and found no other low minimum by pushing the atoms around this pair, leaving aside any in which it goes back."]}, "run_times": {"this_property": ["The learned potential PET-OMat, relaxations of a supercell with an antisite pair (64 atoms, 1 defect position): 19 s on 16 vCPUs (Intel Xeon).", "r²SCAN relaxation in a fixed cell, 2 runs (64 atoms, 3×3×3 k-mesh): 8.7 min (3 steps) and 20 min (9 steps) on 16 vCPUs (Intel Xeon).", "r²SCAN single point, 3 runs (64 atoms): from 4.7 min (3×3×3 k-mesh, spin-polarised) to 18 min (128 k-points) on 16 vCPUs (AMD EPYC), summing to 36 min.", "r²SCAN single point, 2 runs (8 atoms): 2 s (6×6×6 k-mesh) and 13 s (1,024 k-points) on 4 vCPUs.", "Together these used 17 vCPU-hours.", "Its runs, timed or not, include those on the perfect crystal."]}}